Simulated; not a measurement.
{"material": "amorphous SiO₂/largely crystalline HfO₂ with an oxide layer of 75% Nb and 25% Ga", "family": "dipole layers between amorphous silica and largely crystalline hafnia", "design": {"dopant": "Ga", "codopant": "Nb", "share": 75}, "added_cations_1e14_per_cm2": {"Ga": 1.81, "Nb": 5.44}, "method": "Learned potentials made this structure. NEP89 quenched the two films, and PET-MAD relaxed them, and then, with every mass set to 25 u, melted the middle of the stack at 5000 K, held it at 3200 K for 4.5 ps, cooled it to 1400 K in 9 ps and then to 100 K, and relaxed it. r²SCAN at 500 eV (PAW, Γ point, dipole correction) then relaxed it for up to 12 steps, towards 0.12 eV/Å. Atoms tagged 0 stayed where the potentials put them, and those tagged 2 moved as one body. The undoped stacks' and crystalline oxides' values were calculated beforehand in the DFT code, with the same PAW files. A threshold shift is the vacuum step of a blank, which is the same stack with a layer of HfO₂, less this stack's.", "check_against_measurements": "This method missed its check: for six elements, differences between mean shifts were 0.32 V off, where 0.25 was allowed and predicting no change gives 0.44. That supports a large change's direction, and not its size. The other quantities are unchecked. No measured shift was compared for Ga. No measured shift was compared for Nb.", "limits": "There is no silicon channel, gate metal or fixed charge, and the layer was put at the interface by hand. The potentials have no explicit long-range electrostatics. PET-MAD's energies favour large dipoles more than r²SCAN's do, so it probably exaggerates differences between layers. The slab's free faces can set its gap. The melt's height is fixed by an assumed volume for each oxide, which the added thickness mostly repeats.", "note": "This is one small glass. Its step scatters from glass to glass by 0.6 to 1.2 V, depending on the layer, so only the mean of many is a prediction. A state's shares are as the DFT code divides it among the atoms, and another division would give other shares.", "zero_of_the_shifts": "The blank only adds HfO₂ to HfO₂, which should shift nothing, yet its vacuum step lies 0.26 ± 0.05 V from that of the stack with no layer, for an unknown cause. So the zero of these shifts is unsure by about that much, and those from the blank were mostly more negative than the measured ones. This layer's mean shift is negative from the blank and positive from the stack with no layer, so the calculation doesn't show which way it moves a threshold.", "threshold_shift_of_all_cells_V": {"mean": -0.053, "standard_error": 0.064, "cells": 125, "mean_from_the_stack_with_no_layer": 0.201}, "r2SCAN": {"vacuum_step_hafnia_less_silica_eV": -2.044, "slab_gap_eV": 3.165, "highest_filled_state_shares": {"O": 0.95, "Si": 0.01, "Hf": 0.02, "Nb": 0.01, "Ga": 0.01}, "lowest_empty_state_shares": {"O": 0.3, "Si": 0.0, "Hf": 0.04, "Nb": 0.66, "Ga": 0.0}, "threshold_shift_V": 0.384, "largest_force_left_eV_per_angstrom": 0.101, "dopants": {"Ga": {"effective_coordination_number": 4.24, "oxygen_bond_angstrom": 1.886, "share_of_its_oxygens_on_Si": 0.11, "share_of_its_oxygens_on_Hf": 0.67}, "Nb": {"effective_coordination_number": 4.83, "oxygen_bond_angstrom": 1.932, "share_of_its_oxygens_on_Si": 0.2, "share_of_its_oxygens_on_Hf": 0.52}}, "Si_O_Si_bridges": 45, "oxygens_on_one_Si": 6, "O_O_bonds": 0}, "structure_from_the_learned_potentials": {"cell_angstrom": [10.5, 10.5, 30.0], "elements": "O O O O O O Si O O O O Si O Si O O O O O O Si Si O O O Si O O Si Si O O Si O O O Si Si O O O Si O Si O Si O O O O O Si Si Si O O Si Si O Si O Si O Si O O O Si O O O Si O Hf Hf O O Hf O Hf Hf O O Hf O O Hf O O O O O Hf Hf Hf O O O O O O Hf O Hf O O O Hf O Hf O Hf Hf Hf O O Hf O O O O O O Hf O O O O O O O O Hf O O O Hf Hf O O Hf Hf O O O O O Nb O Nb Nb O O O O Ga O Nb O Nb Ga Nb O O O O O O O O", "tags": "01110010100100101010101110010100001011001011010001100111001001001101110112221122112222222111111122212222122211122111112121111222112112212122211111111111111111111111111111", "positions_angstrom": [[5.513, 0.102, 5.807], [9.707, 0.736, 10.168], [10.475, 6.422, 12.314], [6.163, 6.909, 10.575], [1.048, 9.253, 6.571], [4.401, 6.578, 8.696], [4.331, 3.55, 9.936], [0.268, 1.223, 5.766], [5.971, 1.221, 12.662], [9.171, 1.807, 7.752], [7.974, 6.078, 5.638], [4.527, 1.926, 12.565], [6.774, 4.021, 6.616], [9.333, 6.546, 8.38], [8.272, 0.01, 12.253], [2.059, 8.61, 8.885], [9.981, 8.839, 11.158], [5.366, 3.629, 8.698], [9.309, 6.617, 9.986], [2.837, 3.448, 9.258], [5.139, 7.687, 9.608], [8.251, 4.642, 6.417], [4.617, 4.829, 10.885], [4.758, 6.549, 12.788], [4.602, 3.073, 13.68], [6.03, 10.327, 8.821], [4.247, 4.987, 6.653], [6.412, 10.479, 10.392], [10.263, 1.562, 8.905], [2.548, 8.703, 10.407], [8.074, 7.434, 7.825], [4.642, 2.486, 6.399], [9.298, 1.867, 6.132], [9.106, 3.44, 5.695], [0.405, 0.413, 12.558], [2.879, 0.58, 6.306], [6.675, 10.445, 12.015], [1.517, 6.108, 11.986], [4.71, 0.629, 8.281], [7.489, 8.835, 5.711], [3.214, 0.976, 12.875], [4.408, 0.924, 6.691], [2.026, 7.455, 11.269], [1.878, 0.837, 11.968], [7.22, 0.104, 7.768], [3.763, 6.216, 14.025], [5.75, 8.758, 8.584], [9.016, 5.047, 7.806], [2.831, 7.26, 6.75], [1.663, 2.308, 11.361], [2.153, 10.173, 10.89], [1.318, 0.357, 6.687], [1.547, 7.996, 7.477], [1.529, 3.442, 10.232], [2.336, 5.807, 13.347], [1.501, 4.877, 10.95], [7.268, 7.373, 6.392], [4.265, 6.544, 7.074], [6.017, 9.26, 12.961], [5.257, 3.793, 7.085], [1.049, 0.831, 8.224], [5.644, 5.804, 11.655], [5.643, 7.14, 6.431], [7.098, 10.354, 6.156], [4.455, 2.324, 10.981], [4.146, 8.57, 10.517], [0.276, 7.023, 7.76], [9.72, 10.388, 11.554], [7.219, 4.645, 14.95], [0.219, 3.058, 9.383], [8.124, 0.929, 5.494], [9.461, 7.333, 11.437], [2.252, 1.204, 16.815], [0.399, 1.948, 24.075], [0.4, 7.203, 24.073], [5.652, 3.102, 24.497], [7.664, 2.328, 18.5], [5.529, 3.557, 19.038], [9.154, 8.353, 24.498], [9.151, 9.788, 22.969], [0.361, 0.951, 20.407], [9.183, 2.189, 20.486], [2.145, 8.351, 24.499], [7.399, 7.205, 24.078], [7.399, 0.699, 22.489], [3.899, 0.699, 22.487], [2.15, 4.538, 22.977], [5.65, 8.353, 24.506], [9.15, 5.911, 24.447], [5.589, 4.884, 20.804], [5.776, 2.1, 20.474], [0.437, 2.295, 18.652], [5.82, 8.977, 18.793], [2.051, 8.72, 19.202], [7.496, 0.982, 20.306], [0.39, 10.134, 18.759], [7.403, 3.425, 22.682], [3.9, 5.95, 22.491], [0.403, 5.942, 22.494], [2.345, 9.122, 17.066], [0.401, 3.416, 22.684], [3.899, 7.201, 24.078], [5.647, 0.661, 24.443], [2.149, 9.786, 22.968], [1.496, 6.461, 16.395], [0.4, 8.666, 22.675], [2.153, 5.909, 24.448], [5.651, 4.542, 22.972], [5.466, 7.42, 20.251], [3.975, 0.898, 20.396], [6.683, 2.052, 15.382], [5.649, 9.79, 22.974], [9.154, 4.54, 22.976], [7.245, 6.282, 20.354], [7.389, 7.643, 18.775], [9.101, 7.3, 20.572], [2.172, 3.468, 19.318], [5.769, 10.097, 20.686], [2.148, 3.098, 24.505], [5.513, 0.501, 17.616], [3.9, 3.424, 22.687], [4.971, 8.557, 16.944], [2.182, 4.789, 20.894], [3.828, 6.189, 20.32], [3.811, 4.696, 18.944], [9.149, 0.658, 24.442], [3.901, 8.673, 22.689], [0.399, 0.692, 22.49], [4.301, 10.359, 15.158], [0.47, 4.668, 19.134], [7.399, 5.952, 22.494], [9.107, 4.792, 20.752], [9.169, 8.647, 19.016], [9.15, 3.101, 24.502], [5.648, 5.911, 24.446], [7.646, 10.151, 18.677], [7.4, 1.955, 24.071], [0.409, 6.191, 20.451], [7.399, 8.673, 22.687], [2.148, 0.656, 24.44], [3.899, 1.951, 24.073], [7.467, 0.961, 16.791], [2.067, 10.055, 20.828], [2.133, 7.343, 20.754], [6.638, 7.253, 14.832], [3.809, 2.232, 18.898], [9.177, 10.069, 20.777], [3.735, 0.028, 16.916], [8.205, 7.396, 12.444], [7.757, 6.177, 13.894], [10.155, 6.413, 16.552], [7.019, 9.809, 15.603], [6.898, 5.143, 12.423], [3.732, 7.631, 14.874], [7.345, 4.752, 19.004], [0.5, 0.951, 17.303], [9.414, 0.925, 16.524], [5.672, 3.66, 15.228], [4.336, 5.175, 15.099], [5.648, 8.958, 14.823], [3.148, 7.454, 16.67], [9.094, 3.789, 19.042], [2.1, 2.053, 20.717], [5.397, 3.611, 17.05], [3.799, 9.897, 19.002], [9.44, 6.194, 14.818], [9.358, 4.85, 17.378], [9.374, 8.009, 17.009], [0.424, 7.483, 18.859], [3.321, 7.206, 18.542]]}, "structure_after_r2SCAN": {"cell_angstrom": [10.5, 10.5, 30.0], "elements": "O O O O O O Si O O O O Si O Si O O O O O O Si Si O O O Si O O Si Si O O Si O O O Si Si O O O Si O Si O Si O O O O O Si Si Si O O Si Si O Si O Si O Si O O O Si O O O Si O Hf Hf O O Hf O Hf Hf O O Hf O O Hf O O O O O Hf Hf Hf O O O O O O Hf O Hf O O O Hf O Hf O Hf Hf Hf O O Hf O O O O O O Hf O O O O O O O O Hf O O O Hf Hf O O Hf Hf O O O O O Nb O Nb Nb O O O O Ga O Nb O Nb Ga Nb O O O O O O O O", "tags": "01110010100100101010101110010100001011001011010001100111001001001101110112221122112222222111111122212222122211122111112121111222112112212122211111111111111111111111111111", "positions_angstrom": [[5.513, 0.102, 5.807], [9.703, 0.747, 10.172], [10.437, 6.439, 12.301], [6.146, 6.902, 10.566], [1.048, 9.253, 6.571], [4.401, 6.578, 8.696], [4.325, 3.545, 9.92], [0.268, 1.223, 5.766], [5.948, 1.242, 12.656], [9.171, 1.807, 7.752], [7.974, 6.078, 5.638], [4.505, 1.937, 12.52], [6.774, 4.021, 6.616], [9.333, 6.546, 8.38], [8.252, 0.044, 12.268], [2.059, 8.61, 8.885], [9.939, 8.856, 11.173], [5.366, 3.629, 8.698], [9.291, 6.627, 9.984], [2.837, 3.448, 9.258], [5.128, 7.693, 9.603], [8.251, 4.642, 6.417], [4.575, 4.82, 10.882], [4.719, 6.566, 12.757], [4.541, 3.143, 13.576], [6.03, 10.327, 8.821], [4.247, 4.987, 6.653], [6.412, 10.485, 10.391], [10.263, 1.562, 8.905], [2.541, 8.712, 10.403], [8.074, 7.434, 7.825], [4.642, 2.486, 6.399], [9.298, 1.867, 6.132], [9.106, 3.44, 5.695], [0.391, 0.428, 12.559], [2.879, 0.58, 6.306], [6.658, 10.467, 12.01], [1.47, 6.12, 11.946], [4.71, 0.629, 8.281], [7.489, 8.835, 5.711], [3.196, 0.996, 12.842], [4.408, 0.924, 6.691], [1.998, 7.476, 11.267], [1.855, 0.852, 11.947], [7.22, 0.104, 7.768], [3.696, 6.242, 13.97], [5.75, 8.758, 8.584], [9.016, 5.047, 7.806], [2.831, 7.26, 6.75], [1.641, 2.327, 11.35], [2.133, 10.182, 10.879], [1.318, 0.357, 6.687], [1.547, 7.996, 7.477], [1.517, 3.453, 10.209], [2.287, 5.795, 13.299], [1.453, 4.899, 10.902], [7.268, 7.373, 6.392], [4.265, 6.544, 7.074], [5.976, 9.282, 12.938], [5.257, 3.793, 7.085], [1.049, 0.831, 8.224], [5.601, 5.802, 11.632], [5.643, 7.14, 6.431], [7.098, 10.354, 6.156], [4.462, 2.301, 10.934], [4.138, 8.573, 10.521], [0.276, 7.023, 7.76], [9.697, 10.408, 11.562], [7.137, 4.68, 14.952], [0.213, 3.063, 9.362], [8.124, 0.929, 5.494], [9.42, 7.348, 11.43], [2.094, 1.285, 16.682], [0.185, 2.104, 23.963], [0.186, 7.359, 23.961], [5.438, 3.257, 24.385], [7.483, 2.425, 18.402], [5.313, 3.665, 18.93], [8.939, 8.508, 24.386], [8.936, 9.944, 22.857], [0.162, 1.069, 20.285], [8.996, 2.322, 20.38], [1.93, 8.506, 24.387], [7.185, 7.36, 23.966], [7.185, 0.855, 22.377], [3.684, 0.854, 22.375], [1.935, 4.693, 22.864], [5.436, 8.508, 24.394], [8.936, 6.066, 24.335], [5.387, 5.022, 20.699], [5.577, 2.221, 20.356], [0.271, 2.385, 18.525], [5.621, 9.096, 18.7], [1.852, 8.834, 19.082], [7.301, 1.105, 20.202], [0.194, 10.234, 18.631], [7.189, 3.581, 22.57], [3.685, 6.106, 22.379], [0.188, 6.097, 22.382], [2.176, 9.202, 16.942], [0.187, 3.572, 22.572], [3.685, 7.357, 23.966], [5.432, 0.817, 24.331], [1.934, 9.942, 22.856], [1.346, 6.538, 16.328], [0.185, 8.821, 22.563], [1.938, 6.064, 24.336], [5.437, 4.697, 22.86], [5.26, 7.551, 20.153], [3.763, 1.016, 20.277], [6.551, 2.087, 15.261], [5.435, 9.945, 22.862], [8.939, 4.695, 22.864], [7.037, 6.407, 20.241], [7.178, 7.753, 18.662], [8.899, 7.427, 20.447], [1.961, 3.582, 19.216], [5.562, 10.23, 20.582], [1.933, 3.254, 24.393], [5.325, 0.584, 17.525], [3.686, 3.58, 22.575], [4.786, 8.635, 16.861], [1.984, 4.935, 20.779], [3.626, 6.312, 20.207], [3.613, 4.807, 18.83], [8.934, 0.814, 24.33], [3.686, 8.828, 22.577], [0.185, 0.848, 22.378], [4.183, 10.402, 15.052], [0.253, 4.77, 19.064], [7.184, 6.107, 22.382], [8.875, 4.93, 20.643], [8.96, 8.743, 18.88], [8.936, 3.256, 24.39], [5.434, 6.066, 24.334], [7.452, 10.258, 18.586], [7.186, 2.111, 23.959], [0.214, 6.321, 20.341], [7.184, 8.828, 22.575], [1.934, 0.812, 24.328], [3.684, 2.107, 23.96], [7.312, 1.047, 16.707], [1.857, 10.192, 20.704], [1.933, 7.487, 20.647], [6.536, 7.279, 14.797], [3.591, 2.336, 18.802], [8.979, 10.205, 20.67], [3.57, 0.106, 16.781], [8.148, 7.4, 12.422], [7.658, 6.194, 13.862], [10.01, 6.472, 16.486], [6.88, 9.837, 15.611], [6.842, 5.123, 12.408], [3.629, 7.673, 14.79], [7.128, 4.869, 18.886], [0.346, 1.048, 17.176], [9.246, 1.002, 16.428], [5.572, 3.709, 15.148], [4.246, 5.223, 15.074], [5.545, 8.978, 14.782], [2.988, 7.532, 16.571], [8.865, 3.91, 18.939], [1.882, 2.198, 20.63], [5.222, 3.592, 16.958], [3.594, 10.004, 18.895], [9.359, 6.198, 14.752], [9.173, 4.903, 17.279], [9.172, 8.048, 16.9], [0.231, 7.584, 18.745], [3.129, 7.311, 18.445]]}, "run_times": ["melt and quench of 2 cells with the learned potential PET-MAD, 64 runs (170 atoms): 2,083 to 6,668 s each on 4 vCPUs (AMD EPYC, Intel Xeon).", "r²SCAN relaxation, 128 runs (170 atoms): 102 to 1,479 s each on 16 vCPUs (AMD EPYC, Intel Xeon).", "HSE06 single point, 4 runs (170 atoms): 487 to 857 s each on 16 vCPUs (AMD EPYC, Intel Xeon)."]}